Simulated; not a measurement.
{"formula": "Sr2PtTiO6", "space_group": "I4/m", "property": "band gap under pressure", "method": {"name": "r²SCAN, from cells of slightly less and more volume with the shape and atoms relaxed, at 0 K", "program": "dft", "known_error": "In our tests of r²SCAN on nine mostly stiff crystals without moments, the gap's dE/d ln V was on average 1.0 eV from the measured one and its dE/dP 7 meV per GPa, though a soft crystal's error per GPa can be many times that."}, "notes": ["The slopes leave out spin–orbit coupling, which can change them.", "The remaining notes are on the crystal's structure and ground state.", "In our tests on compounds of Rh, Ir, Pd, Pt or Au with oxygen or a halogen, the gap in r²SCAN was typically 30 to 50% narrower than HSE06's, which may itself be too wide.", "With spin–orbit coupling a gap in r²SCAN is usually too narrow, so it needn't be nearer the real one than the gap without."], "caution": "Some of these results are doubtful; see the notes after them.", "values": {"gap_slope_with_pressure_meV_per_GPa": 15.9, "gap_slope_with_log_volume_eV": -2.98, "least_direct_gap_slope_with_log_volume_eV": -3.01, "hydrostatic_bulk_modulus_GPa": 188}, "structure": {"cell": {"a": 5.528, "c": 7.913}, "sites": [["Sr", "4d", 0, 0.5, 0.25], ["Pt", "2a", 0, 0, 0], ["Ti", "2b", 0, 0, 0.5], ["O", "4e", 0, 0, 0.2531], ["O", "8h", 0.2193, 0.2879, 0]], "relaxed_in": "r²SCAN", "starting_structure": "a calculated one, made by putting other elements into a structure from the Materials Project or the Crystallography Open Database and relaxing it with the learned potential PET-OMat"}, "ground_state": {"method": "r²SCAN", "program": "dft", "energy_above_hull_meV_per_atom": 0, "band_gap_eV": 1.36, "band_gap_with_spin_orbit_eV": 1.25, "magnetic_order": "none"}, "notes_on_the_results": {"notes": ["With 2% less and more volume (steps of 0.02 in ln V), and the shape and atoms relaxed, the pressure changes by +3.93 and −3.59 GPa, which is a bulk modulus of 188 GPa. Each 1% of volume changes a by 0.35% and c by 0.30%.", "The r²SCAN gap changes by +59 meV when squeezed and by −60 meV when stretched, so dE/d ln V is −2.98 eV and dE/dP is 15.9 meV per GPa.", "The least direct gap changes by +59 meV when squeezed and by −61 meV when stretched, so its dE/d ln V is −3.01 eV and its dE/dP is 16.0 meV per GPa.", "Its elastic constants didn't settle whether the structure is mechanically stable, and these results are for it with its symmetry kept."]}, "run_times": {"this_property": ["r²SCAN relaxation in a fixed cell, 5 runs (10 atoms, 300 k-points): from 7 s (1 step) to 10 s (3 steps) on 16 vCPUs (AMD EPYC), summing to 43 s.", "r²SCAN single point with band energies, 3 runs (10 atoms, bands at 35 k-points): from 6 s (75 k-points) to 6 s (4×4×4 k-mesh) on 4 vCPUs (AMD EPYC), summing to 18 s.", "Together these used 13 vCPU-minutes."]}}